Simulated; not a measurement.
{"material": "amorphous C₈₃Si₁₇ at 2.499 g/cm³", "family": "covalent amorphous films", "design": {"base": "C", "second": "Si", "second_percent": 17, "third": null, "third_percent": 0, "fourth": null, "fourth_percent": 0, "packing": 83}, "nominal_atomic_percent": {"C": 83.0, "Si": 17.0}, "method": "Learned potentials (NEPs) cooled 6 melts of about 100 atoms (starting temperature 4100 to 4800 K) at 36 to 670 K/ps, at the design's density. Of several coolings of each, the amorphous one of lowest energy was annealed by the learned potential PET-MAD. The amorphous ones were 5 from NEP89. r²SCAN+rVV10 then relaxed each glass's atoms at 0 K. Springs hindered gas molecules from forming while it was hot, and where there is Si they also hinder any O from bonding to C or H. The density is an input. So fast a quench leaves far more dangling bonds than a real film has, and the composition may really crystallise or unmix. VASP then calculated the cells in r²SCAN+rVV10 at one k-point, without spin. A cell counts as relaxed if no force is over 0.15 eV/Å. A learned potential proposes how the ions follow a strain or a field, and directions in which it slides are pinned. That can leave one cell's modulus a fifth too high. The moduli are Voigt's averages, an upper bound. Neighbours are counted within 0.4 Å of the sum of their covalent radii but not across four-membered rings, and their means are over the atoms other than hydrogen. The mean bond length averages each kind of bond's median, and leaves out bonds to hydrogen. The formation energy is from the elements' crystals and molecules, whose runs had their own cutoff and k-meshes, with no correction. The electrons' responses are plain r²SCAN's. The spectrum is of independent electrons on a finer mesh, with the empty bands raised by HSE06's shift. The index is at 633 nm, from ε∞ in a finite field, with that spectrum's dispersion. A defect's absorption can pull a cell's index below √ε∞.", "check_against_measurements": {"summary": "Against measurements on deposited films, at their measured densities, this method's mean error, and its root-mean-square error in a change, were: Young's modulus 15% high and 31% (9 cases, and 4 with no value); index 31% high and 76% (10 cases, and 7 with no value); dielectric constant κ 4% low and 23% (13 cases, and 1 with no value). Over amorphous materials of all sorts, they were 1% high and 2% for 50 bond lengths, and 1% high and 13% for 53 coordination numbers. The index did no better than predicting no change. No formation energy or thermal conductivity was compared.", "properties": {"Young's modulus": {"bar": "missed, with an error in a change of 31%, against a bar of 22% and 143% for predicting no change", "least_change_taken_as_resolved": "37%"}, "dielectric constant κ": {"bar": "missed, with an error in a change of 23%, against a bar of 15% and 40% for predicting no change", "least_change_taken_as_resolved": "27%"}, "mean bond length": {"bar": "missed, with an error in a change of 2.7% among films, against a bar of 2% and 22% for predicting no change", "least_change_taken_as_resolved": "4%"}, "mean coordination number": {"bar": "missed, with an error in a change of 13% (15% among films), against a bar of 10% and 69% for predicting no change", "least_change_taken_as_resolved": "17%"}}, "failed": {"refractive index": "an error in a change of 76%, against a bar of 3.5% and 18% for predicting no change"}}, "caution": "Some of these results are doubtful; see the notes after them.", "density_g_per_cm3": {"mean": 2.499, "standard_error": 0.0, "cells": 5}, "youngs_modulus_gpa": {"mean": 268.193, "standard_error": 6.094, "cells": 5}, "mean_coordination": {"mean": 3.364, "standard_error": 0.019, "cells": 5}, "mean_bond_length_angstrom": {"mean": 1.631, "standard_error": 0.005, "cells": 5}, "formation_energy_ev_per_atom": {"mean": 0.567, "standard_error": 0.013, "cells": 5}, "pressure_gpa": {"mean": -0.936, "standard_error": 0.967, "cells": 5}, "reuss_lower_bound_on_youngs_modulus_gpa": 233.027, "neighbours": {"C": {"C": {"number": 2.641, "median_distance_angstrom": 1.456}, "Si": {"number": 0.61, "median_distance_angstrom": 1.896}}, "Si": {"C": {"number": 2.976, "median_distance_angstrom": 1.896}, "Si": {"number": 0.941, "median_distance_angstrom": 2.348}}}, "notes_on_the_results": {"remarks": ["1 of the 6 melts ended with crystallites or stacked layers, and is left out.", "Cell 1 gave no response to a field. Its gap in r²SCAN is under 0.25 eV, which is too narrow for a finite field.", "Cell 2 gave no response to a field. Its ε∞ was very uneven or far too large, as a level in the gap can make it, and is left out.", "Cell 3 gave no response to a field. Its gap in r²SCAN is under 0.25 eV, which is too narrow for a finite field.", "Cell 4 gave no response to a field. Its gap in r²SCAN is under 0.25 eV, which is too narrow for a finite field.", "HSE06's highest filled and lowest empty levels at Γ, which may be a defect's, lie 0.37, 0.57, 0.56, 0.51 eV apart in the cells. It puts the six levels on each side of the gap 0.49 eV further apart, on average, than r²SCAN does."]}, "run_times": ["melt and quenches on learned NEPs in LAMMPS, and an anneal on PET-MAD-S 1.6, 6 runs (100 atoms): 4,167 to 4,296 s each on 4 vCPUs (Intel Xeon).", "r²SCAN+rVV10 relaxation in VASP, 5 runs (100 atoms): 409 to 537 s each on 16 vCPUs (AMD EPYC, Intel Xeon).", "r²SCAN response to a field in VASP, with no result, 3 runs: 41 to 55 s each on 16 vCPUs (AMD EPYC, Intel Xeon).", "r²SCAN+rVV10 elastic constants in VASP, 5 runs (100 atoms): 377 to 1,365 s each on 16 vCPUs (AMD EPYC, Intel Xeon).", "HSE06 levels in VASP, 4 runs (100 atoms): 72 to 221 s each on 16 vCPUs (AMD EPYC).", "r²SCAN optical spectrum in VASP, 4 runs (100 atoms): 376 to 608 s each on 16 vCPUs (AMD EPYC).", "r²SCAN response to a field in VASP (100 atoms): 1,089 s on 16 vCPUs (Intel Xeon).", "r²SCAN+rVV10 force constants in VASP (100 atoms): 514 s on 16 vCPUs (Intel Xeon)."]}